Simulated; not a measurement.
{"formula": "K2YInCl6", "space_group": "R3", "property": "spin–orbit splittings at the band edges", "method": {"name": "r²SCAN with spin–orbit coupling", "program": "dft", "known_error": "In our tests on 11 semiconductors with no atom heavier than tellurium, r²SCAN's split-off energies were typically 5% under the measured ones (in Carrier and Wei, arXiv:cond-mat/0403409), while its gaps are usually too narrow, and its spin splittings have had only one test against measurement (Sakano et al., arXiv:1205.3005)."}, "notes": ["The bands, and so the gap, were made self-consistent with spin–orbit coupling, with no atom moved.", "Coordinates of k are in the reciprocal axes of the conventional cell.", "The remaining notes are on the crystal's structure and ground state.", "The gap of a halide in r²SCAN+rVV10 is typically 25 to 35% too narrow, by our tests."], "values": {"r²SCAN_gap_without_the_coupling_eV": 3.88, "r²SCAN_gap_with_the_coupling_eV": 3.83, "valence_top_at": "zone-boundary point k = (0, 0, 1.5)", "conduction_bottom_at": "near k = (0.5, −0.08, 0.46)", "valence_spin_splitting_meV": 0, "valence_spin_splitting_coefficient_α_eV_Å": "under 0.05", "conduction_spin_splitting_meV": 46, "conduction_spin_splitting_coefficient_α_eV_Å": 0.34}, "structure": {"cell": {"a": 7.656, "c": 19.005}, "sites": [["K", "3a", 0, 0, 0], ["K", "3a", 0, 0, 0.4847], ["Y", "3a", 0, 0, 0.6996], ["In", "3a", 0, 0, 0.2119], ["Cl", "9b", 0.0214, 0.3988, 0.439], ["Cl", "9b", 0.0683, 0.6805, 0.2795]], "relaxed_in": "r²SCAN+rVV10", "starting_structure": "a calculated one from the Alexandria database"}, "ground_state": {"method": "r²SCAN+rVV10", "program": "dft", "energy_above_hull_meV_per_atom": 66, "magnetic_order": "none"}, "notes_on_the_results": {"notes": ["Without the coupling, neither edge is a threefold level that lies clear of the other bands, so no split-off energy is given.", "Spins at the valence edge: the band's two branches lie within 1 meV of each other. Near the zone-boundary point k = (0, 0, 1.5) they have no splitting that is linear in k, or one with a coefficient under 0.05 eV Å. The fit gives about 0.015, which is too small to be resolved here.", "Spins at the conduction edge: the band's two branches lie 46 meV apart. The edge lies 0.080 Å⁻¹ from the zone-boundary point k = (0.5, 0, 0.5), where time reversal makes them meet, and 15 meV lower than the band there. Near that point they part by 2αk, with a linear coefficient α of 0.34 eV Å roughly along [2 3 0], 0.20 roughly along [3 −1 −1], and next to nothing at right angles to both. The spins mix Rashba's pattern with Dresselhaus's. Their component along any one axis makes up at most 77% of their squared length, with each direction of k weighted by its splitting squared. The points that are equivalent to it, or nearly, have other axes, and over them all the share is 44%. Rashba's pattern makes up 79% of the spins' squared length, with the same weights."]}, "run_times": {"this_property": ["r²SCAN single point, 2 runs (10 atoms): 8 s (3×3×3 k-mesh) and 14 s (5×5×5 k-mesh) on 4 vCPUs (Intel Xeon).", "r²SCAN single point with band energies, 2 runs (10 atoms, 3×3×3 k-mesh): 5 s (bands at 10 k-points) and 11 s (bands at 42 k-points) on 4 vCPUs (AMD EPYC).", "r²SCAN+SOC single point with band energies (10 atoms, 3×3×3 k-mesh, with a search for the band edges over many further k-points): 17 s on 16 vCPUs (Intel Xeon).", "Together these used 7.1 vCPU-minutes."]}}